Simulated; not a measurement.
{"formula": "BiMg2SbO6", "space_group": "R3", "property": "orbital make-up of the electronic states", "method": {"name": "r²SCAN, with Löwdin's projections of the states", "program": "our DFT code", "known_error": "In our tests on 61 crystals, our DFT code and VASP agreed within 0.05 eV on a centre and 1 point on a share nine times in ten, but another choice of orbitals often changes a share by 10 to 60% of itself, and typically moves a centre by 0.1 eV, or by 0.3 for an early metal's d and 0.7 for a metal's p."}, "notes": ["Our DFT code projects the states on free atoms' orbitals, made orthogonal by Löwdin's method, and our own script averages over energy, so counts and shares are approximate.", "A shell's centre is the mean energy of the middle 80% of its filled states, over all its element's atoms, and its marks are the means around their 10% and 90% points. Its count includes its share of the bonds, so a formally empty shell has one too.", "What a shell has below the lowest energy that is counted, as in the 2s bands of N, O and F, is left out, so its count can be short.", "Energies are from the valence-band top, and states are counted down to −12 eV, or −17 for Bi 6s and Sb 5s. A shell may have gaps between its marks, so its centre is a mean and needn't be a level. Weight in a distant band can pull a mark far out, and the centre too.", "The shares of the highest filled and the lowest empty state are means over any states that are degenerate with them. Those within 0.3 eV can differ, since a flatter band nearby can outweigh that state.", "The rest of the states lies in shells that aren't named, such as most elements' outer s, or in no orbital, as between the atoms. Most metals' empty p shells aren't projected on, so their neighbours' counts and shares take in part of that weight.", "These states are calculated without spin–orbit coupling, which would split Bi 6p and Sb 5p.", "The remaining notes are on the crystal's structure and ground state.", "With spin–orbit coupling a gap in r²SCAN is usually too narrow, so it needn't be nearer the real one than the gap without."], "values": {"filled_shells": {"Bi 6s": {"electrons_per_atom": 1.8, "centre_eV": -8.2, "lower_mark_eV": -10.3, "upper_mark_eV": -0.2}, "Bi 6p": {"electrons_per_atom": 1.3, "centre_eV": -4.25, "lower_mark_eV": -6.0, "upper_mark_eV": -2.4}, "Sb 5s": {"electrons_per_atom": 0.7, "centre_eV": -8.26, "lower_mark_eV": -9.6, "upper_mark_eV": -7.0}, "Sb 5p": {"electrons_per_atom": 1.1, "centre_eV": -5.03, "lower_mark_eV": -5.7, "upper_mark_eV": -3.4}, "O 2p": {"electrons_per_atom": 5.2, "centre_eV": -2.95, "lower_mark_eV": -5.8, "upper_mark_eV": -1.3}}, "shares_within_0.3_eV_of_the_valence_band_top_percent": {"O 2p": 79, "Bi 6s": 17, "Sb 5p": 1, "the rest": 3}, "shares_within_0.3_eV_of_the_conduction_band_bottom_percent": {"Bi 6p": 40, "O 2p": 26, "Sb 5s": 13, "Sb 5p": 1, "Bi 6s": 1, "the rest": 18}, "shares_of_the_highest_filled_state_percent": {"O 2p": 78, "Bi 6s": 18, "the rest": 2}, "shares_of_the_lowest_empty_state_percent": {"Bi 6p": 44, "O 2p": 25, "Sb 5s": 12, "the rest": 19}}, "structure": {"cell": {"a": 5.369, "c": 14.557}, "sites": [["Bi", "3a", 0, 0, 0], ["Mg", "3a", 0, 0, 0.2142], ["Mg", "3a", 0, 0, 0.7261], ["Sb", "3a", 0, 0, 0.5196], ["O", "9b", 0.0004, 0.344, 0.7901], ["O", "9b", 0.0754, 0.7097, 0.2788]], "relaxed_in": "r²SCAN", "starting_structure": "a calculated one from the Alexandria database"}, "ground_state": {"method": "r²SCAN", "program": "our DFT code", "energy_above_hull_meV_per_atom": 48, "magnetic_order": "none"}, "notes_on_the_results": {"notes": ["The remaining notes are on the crystal's structure and ground state.", "Without spin–orbit coupling, a wide gap in r²SCAN of an oxide of Bi is typically within about 10% of the measured edge of absorption."]}, "run_times": {"this_property": ["Our DFT code, r²SCAN single point with density of states (10 atoms, 6×6×6 k-mesh, 13×13×13 k-mesh for the density of states): 19 s on 16 vCPUs (AMD EPYC)."]}}